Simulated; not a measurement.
{"formula": "Ra2GdNbO6", "space_group": "Fm-3m", "property": "relaxed structure and formation energy", "method": {"name": "r²SCAN", "program": "dft", "known_error": "On oxides and halides in our tests, it missed measured formation enthalpies by 0.07 eV per atom and volumes by 1% on average."}, "notes": ["DFT took every step of the relaxation. No distortion of lower symmetry was looked for, except any that an order of spins or orbitals brings, so the crystal may be unstable against one.", "The values with spin–orbit coupling rest on a further run, with no atom moved and the spins started along c. All the others leave it out.", "The hull is built from a list of measured and predicted phases of these elements, in the same method. Most of those were relaxed by a learned potential and then loosely by DFT, which in a few left the potential's cell as it was.", "In our tests the cohesive energies of 22 transition metals missed by 0.4 eV per atom on average, and a compound carries its elements' errors in proportion.", "The formation energy is relative to bcc Ra, ferromagnetic hcp Gd, bcc Nb and O₂ molecules.", "Nearly all the compounds of Ra from which the hull is built are copies of like elements' compounds, so a missing competing phase is likelier than usual.", "Radium has no stable isotope, so this crystal is radioactive.", "In a wide-gap oxide of Ti, V, Nb, Ta, Mo or W, the gap in r²SCAN is typically 0 to 15% below the measured edge of absorption, by our tests.", "r²SCAN can choose the wrong magnetic order, or give one to a crystal that really has none."], "caution": "Some of these results are doubtful; see the notes after them.", "structure": {"cell": {"a": 8.597}, "sites": [["Ra", "8c", 0.25, 0.25, 0.25], ["Gd", "4a", 0, 0, 0], ["Nb", "4b", 0.5, 0.5, 0.5], ["O", "24e", 0.2667, 0, 0]], "relaxed_in": "r²SCAN", "before_relaxation": {"source": "a guess, made by putting other elements into another crystal's structure, with its cell estimated from like compounds, by learned potentials and a fit to DFT's volumes", "space_group": "Fm-3m", "cell": {"a": 8.642}, "sites": [["Ra", "8c", 0.25, 0.25, 0.25], ["Gd", "4a", 0, 0, 0], ["Nb", "4b", 0.5, 0.5, 0.5], ["O", "24e", 0.2646, 0, 0]]}}, "values": {"formation_energy_eV_per_atom": -3.286, "energy_above_hull_meV_per_atom": 0, "cohesive_energy_eV_per_atom": 6.33, "band_gap_eV": 3.33, "gap_is_direct": false, "least_direct_gap_eV": 3.42, "density_g_per_cm3": 8.34, "volume_Å3_per_atom": 15.88, "magnetic_order": "ferromagnetic", "kind_of_order_is_decided_in_this_method": false, "net_moment_μB_per_formula_unit": 7.0, "formation_energy_with_spin_orbit_eV_per_atom": -3.284, "band_gap_with_spin_orbit_eV": 3.27, "dimensions_of_bonding": 3, "is_polar": false, "nearest_neighbours_Å": {"Nb–O": 2.01, "Gd–O": 2.29, "Ra–O": 3.04}, "neighbours": {"Ra": "12 O at 3.04 Å [RaO₁₂ cuboctahedron]", "Gd": "6 O at 2.29 Å [GdO₆ octahedron]", "Nb": "6 O at 2.01 Å [NbO₆ octahedron]", "O": "1 Nb at 2.01 Å, 1 Gd at 2.29 Å and 4 Ra at 3.04 Å"}, "shortest_distances_of_other_pairs_Å": {"Ra–Gd": 3.72, "Ra–Nb": 3.72}, "lowest_mixture_of_other_formulas": [{"formula": "Ra4Nb2O9", "space_group": "P6_3/m", "share_of_atoms": 0.75, "formation_energy_eV_per_atom": -3.05, "structure_is_by_analogy": true}, {"formula": "Gd2O3", "space_group": "Ia-3", "share_of_atoms": 0.25, "formation_energy_eV_per_atom": -3.722, "structure_is_from": "the Materials Project"}], "energy_above_that_mixture_meV_per_atom": -68}, "notes_on_the_results": {"notes": ["The lowest orders that were compared lie within 1 meV per magnetic atom of each other, so in this method the crystal would order only below about 10 K, if at all, unless other pairs of spins couple more strongly.", "Through its 12 O, Ra shares faces with 6 Ra, 4 Gd and 4 Nb, and corners with 12 Ra. Through its 6 O, Gd shares faces with 8 Ra, and corners with 6 Nb. Through its 6 O, Nb shares faces with 8 Ra, and corners with 6 Gd.", "No other structure of this formula was found to lie lower.", "The relaxed crystal is itself among the listed phases, one built by analogy with a form of Ba₂GdNbO₆.", "The magnetic order is undecided, since the lowest states are too close to rank with confidence.", "The gap depends on the order: in r²SCAN and on the same k-points, another state, with opposed spins and no net moment, has a gap that is 0.11 eV wider.", "The band gap is indirect, from a point near k = (0.1, 0.03, 0) to X. Both edges of the gap belong to the majority spin. The least direct gap within one spin lies at a point near k = (0.13, 0, 0). Here k is in the reciprocal axes of the conventional cell."]}, "run_times": {"relaxation_and_ground_state": ["r²SCAN single point, 6 runs (spin-polarised): from 14 s (10 atoms, 4×4×4 k-mesh, light settings) to 79 s (20 atoms, 108 k-points) on 4 vCPUs (Intel Xeon), summing to 3.2 min.", "r²SCAN relaxation (10 atoms, 4×4×4 k-mesh, spin-polarised, 6 steps): 83 s on 4 vCPUs (Intel Xeon).", "r²SCAN single point with band energies, 4 runs (10 atoms, spin-polarised): from 20 s (4×4×4 k-mesh, bands at 10 k-points) to 43 s (6×6×6 k-mesh, bands at 32 k-points) on 4 vCPUs (Intel Xeon), summing to 2.2 min.", "r²SCAN+SOC single point with band energies (10 atoms, 4×4×4 k-mesh, bands at 10 k-points): 3.1 min on 4 vCPUs (Intel Xeon).", "Together these used 40 vCPU-minutes."]}}